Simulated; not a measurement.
{"formula": "C22H38O6", "space_group": "P1", "property": "spin–orbit splittings at the band edges", "method": {"name": "r²SCAN with spin–orbit coupling", "program": "dft", "known_error": "In our tests on 11 semiconductors with no atom heavier than tellurium, r²SCAN's split-off energies were typically 5% under the measured ones (in Carrier and Wei, arXiv:cond-mat/0403409), while its gaps are usually too narrow, and its spin splittings have had only one test against measurement (Sakano et al., arXiv:1205.3005)."}, "notes": ["The bands, and so the gap, were made self-consistent with spin–orbit coupling, with no atom moved.", "Coordinates of k are in the reciprocal axes of the conventional cell.", "The remaining notes are on the crystal's structure and ground state.", "In a crystal of molecules, the gap in r²SCAN+rVV10 was typically 35 to 45% narrower than by G₀W₀ in our tests."], "values": {"r²SCAN_gap_without_the_coupling_eV": 4.08, "r²SCAN_gap_with_the_coupling_eV": 4.08, "valence_top_at": "zone-boundary point k = (0.5, 0, 0.5)", "conduction_bottom_at": "near k = (0, 0.5, 0.52)", "valence_spin_splitting_meV": 0, "valence_spin_splitting_coefficient_α_eV_Å": "under 0.05", "conduction_spin_splitting_meV": 0, "conduction_spin_splitting_coefficient_α_eV_Å": "under 0.05"}, "structure": {"cell": {"a": 4.582, "b": 5.483, "c": 20.772, "alpha": 88.06, "beta": 84.67, "gamma": 78.47}, "sites": [["C", "1a", 0, 0, 0], ["C", "1a", 0.0306, 0.8173, 0.5818], ["C", "1a", 0.0433, 0.5685, 0.0726], ["C", "1a", 0.132, 0.9431, 0.6368], ["C", "1a", 0.1544, 0.4629, 0.5029], ["C", "1a", 0.1702, 0.7643, 0.9674], ["C", "1a", 0.2094, 0.5554, 0.0163], ["C", "1a", 0.2725, 0.6091, 0.5522], ["C", "1a", 0.2742, 0.1218, 0.4189], ["C", "1a", 0.3928, 0.2613, 0.4697], ["C", "1a", 0.3927, 0.7819, 0.3345], ["C", "1a", 0.5122, 0.9218, 0.3851], ["C", "1a", 0.5104, 0.4348, 0.2519], ["C", "1a", 0.5548, 0.5023, 0.7832], ["C", "1a", 0.5964, 0.2997, 0.8338], ["C", "1a", 0.6306, 0.5808, 0.301], ["C", "1a", 0.6424, 0.1012, 0.1676], ["C", "1a", 0.7256, 0.484, 0.7275], ["C", "1a", 0.7515, 0.2283, 0.2213], ["C", "1a", 0.7766, 0.0642, 0.8037], ["C", "1a", 0.7984, 0.787, 0.09], ["C", "1a", 0.9733, 0.2652, 0.7124], ["H", "1a", 0.0525, 0.7144, 0.9277], ["H", "1a", 0.052, 0.5923, 0.466], ["H", "1a", 0.0754, 0.4183, 0.1082], ["H", "1a", 0.0918, 0.0368, 0.4414], ["H", "1a", 0.1841, 0.3259, 0.6971], ["H", "1a", 0.1421, 0.0615, 0.0331], ["H", "1a", 0.1945, 0.808, 0.6758], ["H", "1a", 0.1742, 0.2557, 0.3827], ["H", "1a", 0.2106, 0.6974, 0.3575], ["H", "1a", 0.3289, 0.0239, 0.621], ["H", "1a", 0.2922, 0.9145, 0.2981], ["H", "1a", 0.3657, 0.4816, 0.5904], ["H", "1a", 0.3264, 0.3545, 0.2755], ["H", "1a", 0.3817, 0.3926, 0.0038], ["H", "1a", 0.3773, 0.2627, 0.8528], ["H", "1a", 0.3827, 0.6674, 0.7935], ["H", "1a", 0.4591, 0.6877, 0.5292], ["H", "1a", 0.4133, 0.5627, 0.2141], ["H", "1a", 0.4911, 0.1286, 0.5063], ["H", "1a", 0.4515, 0.0159, 0.1852], ["H", "1a", 0.5528, 0.8595, 0.9734], ["H", "1a", 0.5764, 0.345, 0.4471], ["H", "1a", 0.6123, 0.7882, 0.4213], ["H", "1a", 0.5697, 0.2361, 0.1292], ["H", "1a", 0.6459, 0.5314, 0.9008], ["H", "1a", 0.5854, 0.7287, 0.1045], ["H", "1a", 0.6361, 0.9875, 0.7733], ["H", "1a", 0.6947, 1.0066, 0.3625], ["H", "1a", 0.6954, 0.6309, 0.691], ["H", "1a", 0.7341, 0.4513, 0.3377], ["H", "1a", 0.8103, 0.6649, 0.2767], ["H", "1a", 0.8308, 0.0899, 0.2583], ["H", "1a", 0.8534, 0.9261, 0.8406], ["H", "1a", 0.8338, 0.7413, 0.5993], ["H", "1a", 0.9448, 0.3062, 0.2022], ["H", "1a", 0.9283, 0.1468, 0.9649], ["H", "1a", 0.958, 0.9567, 0.5445], ["H", "1a", 0.9741, 0.3791, 0.527], ["O", "1a", 0.0396, 0.1095, 0.7664], ["O", "1a", 0.4493, 0.8088, 0.9383], ["O", "1a", 0.7509, 0.368, 0.8854], ["O", "1a", 0.734, 0.9511, 0.0362], ["O", "1a", 0.8924, 0.1357, 0.6608], ["O", "1a", 0.882, 0.9117, 0.1412]], "relaxed_in": "r²SCAN+rVV10", "starting_structure": "a measured one from the Crystallography Open Database"}, "ground_state": {"method": "r²SCAN+rVV10", "program": "dft", "energy_above_hull_meV_per_atom": 156, "magnetic_order": "none"}, "notes_on_the_results": {"notes": ["Without the coupling, neither edge is a threefold level that lies clear of the other bands, so no split-off energy is given.", "Spins at the valence edge: the band's two branches lie within 1 meV of each other. Near the zone-boundary point k = (0.5, 0, 0.5) they have no splitting that is linear in k, or one with a coefficient under 0.05 eV Å. The fit gives about 0.006, which is too small to be resolved here.", "Spins at the conduction edge: the band's two branches lie within 1 meV of each other. Near the zone-boundary point k = (0, 0.5, 0.5) they have no splitting that is linear in k, or one with a coefficient under 0.05 eV Å."]}, "run_times": {"this_property": ["r²SCAN single point, 2 runs (66 atoms): 14 s (24 k-points) and 25 s (84 k-points) on 16 vCPUs (AMD EPYC).", "r²SCAN single point with band energies, 2 runs (66 atoms, 24 k-points): 26 s (bands at 44 k-points) and 48 s (bands at 94 k-points) on 16 vCPUs (AMD EPYC).", "r²SCAN+SOC single point with band energies (66 atoms, 24 k-points, with a search for the band edges over many further k-points): 1.7 min on 16 vCPUs (AMD EPYC).", "Together these used 57 vCPU-minutes."]}}